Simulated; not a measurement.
{"formula": "InGaZrBr6", "space_group": "P-31c", "property": "refractive index and optical absorption", "method": {"name": "r²SCAN+rVV10 by independent particles, moved to HSE06's gap, without excitons, local fields, phonons or spin–orbit coupling", "program": "dft", "known_error": "In our tests on 54 crystals with direct gaps over 1.2 eV, it missed the refractive index measured below the gap by 3% on average, while Abbe numbers were about a quarter too high, and absorption near the edge was often only half the measured."}, "notes": ["The onsets share the error of HSE06's gap. In our tests on 31 oxides and halides of Zn, Cd, Ga, In, Ge, Sn or Sb, HSE06's gap was nearly always narrower than the measured one, by 0.55 eV on average.", "The remaining notes are on the crystal's structure and ground state.", "The gap of a halide in r²SCAN+rVV10 is typically 25 to 35% too narrow, by our tests."], "structure": {"cell": {"a": 7.459, "c": 12.742}, "sites": [["In", "2b", 0, 0, 0], ["Ga", "2c", "1/3", "2/3", 0.25], ["Zr", "2d", "2/3", "1/3", 0.25], ["Br", "12i", 0.0379, 0.385, 0.6305]], "relaxed_in": "r²SCAN+rVV10", "starting_structure": "a calculated one from the Alexandria database"}, "values": {"refractive_index_at_long_wavelengths": 2.27, "electronic_permittivity": 5.14, "refractive_index_at_589_nm": 2.62, "refractive_index_at_589_nm_by_polarisation": {"across c": 2.74, "along c": 2.36}, "birefringence_at_long_wavelengths": 0.166, "birefringence_at_589_nm": 0.377, "abbe_number": null, "onset_of_direct_absorption_at_1_per_μm_eV": 2.34, "onset_above_band_gap_eV": 0.09, "onset_of_direct_absorption_at_10_per_μm_eV": 2.51, "direct_absorption_at_589_nm_per_μm": 0, "efficiency_of_an_ideal_solar_cell_0.5_μm_thick_by_direct_absorption_percent": 14.6}, "ground_state": {"method": "r²SCAN+rVV10", "program": "dft", "energy_above_hull_meV_per_atom": 59, "magnetic_order": "none"}, "notes_on_the_results": {"notes": ["Every transition is moved up by 0.50 eV, which makes the least direct gap 2.34 eV, as in HSE06. The band gap in HSE06 is 2.25 eV, and without phonons nothing is absorbed between the two.", "The transition across r²SCAN+rVV10's least direct gap, at Γ, is allowed: its Kane energy 2|p|²/m is 1.37 eV, as a mean over polarisations (2.1 across c and 0.00 along c). That is summed over the 2 transitions within about 0.03 eV of the lowest.", "Some polarisation reaches 1 per μm at 2.34 eV, and at 2.55 eV all of them do, a spread of 0.20 eV. By axis, it is first reached at 2.34 eV across c and 2.55 eV along c.", "Up to 9 eV, the mean ε₂, smoothed by 0.1 eV, has peaks of 7.3 at 3.0 eV, 5.9 at 4.7 eV and 6.1 at 6.2 eV.", "The mean index rises by 0.4814 from 656 to 486 nm, for an Abbe number of 3.4, which doesn't count, since the crystal absorbs at or near those wavelengths.", "Sunlight (AM1.5G) offers 9.8 mA/cm² above the band gap of 2.25 eV, of which a film 500 nm thick on a mirror, with no reflection at its front, absorbs 8.1 by direct transitions. With only the radiative loss of a perfect absorber with that gap, a film's efficiency would be 14.6%."]}, "run_times": {"this_property": ["HSE06 single point with band energies (18 atoms, 18 k-points, bands at 4 k-points): 19 s on 16 vCPUs (AMD EPYC).", "r²SCAN+rVV10 single point with independent-particle optics (18 atoms, 48 k-points, 195 bands, k·p interpolation between the k-points): 42 s on 4 vCPUs (AMD EPYC).", "r²SCAN+rVV10 single point with independent-particle optics (18 atoms, 48 k-points, 1 k-point for the optics, 46 empty bands): 21 s on 4 vCPUs (AMD EPYC).", "Together these used 9.3 vCPU-minutes."]}}